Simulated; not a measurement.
{"formula": "KNaAmNbO5", "space_group": "P4/nmm", "property": "band gap", "method": {"name": "HSE06, without phonons or spin–orbit coupling", "program": "our DFT code", "known_error": "We have no test on such magnets, and in our tests on four magnetic dioxides of actinides HSE06 missed the measured gap by 0.3 eV on average."}, "notes": ["With americium this gap may depend on the code: in our one test, of its diiodide, VASP's was 0.4 eV narrower than our DFT code's.", "Spin–orbit coupling, which is left out, splits a partly filled f shell, and may change this gap markedly.", "The remaining notes are on the crystal's structure and ground state.", "Nearly all the compounds of Am from which the hull is built are copies of like elements' compounds, so a missing competing phase is likelier than usual.", "A partly filled 5f shell has several states in r²SCAN, and a calculation can end in one that is up to 0.1 eV per atom above the lowest, with another gap and another ranking of the magnetic orders. In our tests against measurement, r²SCAN bound trivalent americium too weakly, by about 0.8 eV for each Am atom, and tetravalent by 0.4. So it can make americium divalent where it really isn't.", "The ground state's moments on americium are the spins alone, without the orbital moments that spin–orbit coupling brings. In trivalent americium, the usual kind, the orbital moment cancels the spin, so americium may really have no moment.", "r²SCAN puts the filled 5f levels of americium too high and the empty ones too low, so the real gap may be much wider than r²SCAN's, as it was by 1.5 to 2 eV in our tests of three dioxides.", "r²SCAN can choose the wrong magnetic order, or give one to a crystal that really has none."], "structure": {"origin_choice": 2, "cell": {"a": 5.707, "c": 8.228}, "sites": [["K", "2a", 0.75, 0.25, 0], ["Na", "2c", 0.25, 0.25, 0.2424], ["Am", "2b", 0.75, 0.25, 0.5], ["Nb", "2c", 0.25, 0.25, 0.7426], ["O", "2c", 0.25, 0.25, 0.9662], ["O", "8j", 0.019, 0.019, 0.671]], "relaxed_in": "r²SCAN", "starting_structure": "a guess, made by putting other elements into another crystal's structure, with its cell estimated from like compounds, by learned potentials and a fit to DFT's volumes"}, "values": {"band_gap_eV": 3.65, "gap_type": "indirect", "valence_top_at": "R", "conduction_bottom_at": "A", "least_direct_gap_eV": 3.72, "least_direct_gap_at": "A", "band_gap_with_spin_orbit_eV": null}, "ground_state": {"method": "r²SCAN", "program": "our DFT code", "energy_above_hull_meV_per_atom": 0, "band_gap_eV": 1.03, "band_gap_with_spin_orbit_eV": 0.73, "magnetic_order": "antiferromagnetic"}, "notes_on_the_results": {"notes": ["HSE06 with spin–orbit coupling isn't set up here for magnets. The change that the coupling makes in r²SCAN would leave a gap of 3.34 eV, but what it does to this partly filled shell there needn't hold in HSE06."]}, "run_times": {"this_property": ["Our DFT code, HSE06 single point with band energies, 2 runs (18 atoms, 32 k-points, bands at 1 k-point, spin-polarised): 85 to 93 s each on 16 vCPUs (AMD EPYC).", "Our DFT code, PBEsol+U single point, 2 runs (18 atoms, 8 k-points, spin-polarised): 11 to 12 s each on 4 vCPUs (Intel Xeon).", "Our DFT code, PBEsol+U search for the lowest filling of the orbitals (18 atoms, 8 k-points, spin-polarised, light settings): 24 s on 4 vCPUs (Intel Xeon).", "Together these used 51 vCPU-minutes."]}}